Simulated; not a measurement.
{"formula": "TiF3", "space_group": "R-3c", "property": "relaxed structure and ground state", "method": {"name": "optB88-vdW", "program": "VASP 6.6.1", "in_general": "The crystal is relaxed with density functional theory in VASP, a plane-wave PAW code, using optB88-vdW, a nonlocal van der Waals functional, with spin. DFT starts from a learned potential's guess (PET-MAD or PET-OMat) where that lies near the starting structure, and from the starting structure too where the guess goes far. A few collinear magnetic orders are tried wherever a moment survives, and the relaxation keeps the starting symmetry unless such an order lowers it. All this is at 0 K, for perfectly ordered crystals, without zero-point energy, spin–orbit coupling or a Hubbard U. VASP gives the energies, forces and stresses, and our own optimiser moves the atoms and the cell, with the stress corrected for the finite cutoff.", "caveats": ["The ground state's runs didn't search the filling of the open d or f shell, so a state of lower energy, perhaps with a gap, may have been missed."]}, "structure": {"cell": {"a": 5.383, "c": 13.662}, "sites": [["Ti", "6b", 0, 0, 0], ["F", "18e", 0.4256, 0, 0.25]], "relaxed_in": "optB88-vdW", "starting_structure": "a measured one from the Crystallography Open Database", "before_relaxation": {"space_group": "R-3c", "cell": {"a": 5.434, "c": 13.642}, "sites": [["Ti", "6b", 0, 0, 0], ["F", "18e", 0.4397, 0, 0.25]]}}, "values": {"volume_Å3_per_atom": 14.29, "density_g_per_cm3": 3.05, "formation_energy_eV_per_atom": -3.526, "band_gap_eV": 0.0, "magnetic_order": "ferromagnetic", "net_spin_moment_μB_per_formula_unit": 1.0, "largest_atomic_spin_moment_μB": 0.72}, "measured": ["Measured at an unlisted temperature: a = 5.434 Å and c = 13.642 Å (Hoppe and Becker, Zeitschrift für anorganische und allgemeine Chemie 568, 126, 1989; COD 1540115). The relaxed volume is 1.7% smaller. In the measured cell, the relaxed fractional coordinates put every atom within 0.08 Å of its measured place."], "notes_on_the_results": {"notes": ["Relaxed TiF₃: space group R-3c, 8 atoms in the primitive cell, 14.29 Å³ per atom, 3.05 g/cm³", "Neighbours: Ti has 6 F at 1.97 Å [TiF₆ octahedron]. F has 2 Ti at 1.97 Å (157° apart). The shortest Ti–Ti distance is 3.85 Å.", "DFT ends in this structure both from the starting structure and from a learned potential's guess.", "Formation energy: −3.526 eV per atom, from hcp Ti (space group P6_3/mmc) and F₂ molecules.", "Magnetism: ferromagnetic, with a net moment of 1.00 μB per formula unit (μ₀M = 0.204 T). The pairs that F bridges at over 140° are Ti–F–Ti at 3.85 Å (157°). The moments within atomic spheres, whose radii are about 0.4 of each atom's shortest bond and so grow with it, are Ti 0.72 μB.", "This is the lowest state found from 12 collinear starts. On the structure relaxed from parallel spins, rougher runs with fewer k-points give the states these energies in meV per Ti, by the share of Ti–Ti pairs that are opposed: parallel, 0; 1/6 at 3.85 Å and 1/3 at 5.38 Å, +18.0; 1/3 at 3.85 Å and 2/3 at 5.38 Å, +26; half at 3.85 Å and 2/3 at 5.38 Å, +44; all at 3.85 Å and none at 5.38 Å (0.3 μB on Ti), +115. With each relaxed and with the full k-points, the best other state of short period lies 27 meV per Ti higher. An order that turns over less often, as with two layers up and two down, or unevenly, as with one spin in four, lies closer to parallel spins, at +16.3 meV per Ti with the full k-points, but isn't counted as the best other state. The list leaves out further states, from +47 up.", "The Ti ions lie on a symmetry axis with their d level partly filled. Uniform strains that split it led to no clearly lower state, but no run started from a Jahn–Teller distortion that alternates from ion to ion. So optB88-vdW could have missed a gap that needs such a distortion, or an order of the orbitals or charges.", "Band gap (optB88-vdW): none, so it is a metal. The density of states at the Fermi level, averaged over about 0.1 eV, is 0.67 per eV per atom. Its spin polarisation is 100%, in favour of the majority spin. It is a half-metal: the minority spin has a gap of 6.06 eV, with the Fermi level 5.54 eV above the gap's lower edge."]}, "run_times": {"this_calculation": ["VASP, optB88-vdW single point, 13 runs (8 atoms): from 27 s (5×5×5 k-mesh, light settings) to 12 min (108 k-points, spin-polarised, light settings) on 16 vCPUs (AMD EPYC), summing to 27 min.", "VASP, optB88-vdW single point, 7 runs (spin-polarised): from 49 s (16 atoms, 64 k-points, light settings) to 21 min (32 atoms, 128 k-points) on 32 vCPUs (AMD EPYC), summing to 41 min.", "The learned potential PET-OMat, finite-difference Hessian to precondition DFT's relaxation, 4 runs: from 8 s (8 atoms) to 13 s (32 atoms) on 4 vCPUs (AMD EPYC), summing to 43 s.", "VASP, optB88-vdW relaxation, 2 runs (8 atoms, spin-polarised): 4.6 min (4×4×4 k-mesh, 8 steps) and 11 min (196 k-points, 10 steps) on 16 vCPUs (AMD EPYC).", "VASP, optB88-vdW relaxation, 2 runs (spin-polarised, 4 steps): 19 min (16 atoms, 90 k-points) and 31 min (32 atoms, 50 k-points) on 32 vCPUs (AMD EPYC).", "VASP, optB88-vdW single point with band energies (8 atoms, 8×8×8 k-mesh, bands at 114 k-points, spin-polarised): 3.1 min on 16 vCPUs (Intel Xeon).", "Together these used 61 vCPU-hours."]}}